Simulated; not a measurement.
{"material": "Pm-3m NdZn(100) on Pm-3m YPt₃(100)", "family": "joints between two conductors", "design": {"substrate": "YPt3", "film": "NdZn", "fit": 1}, "method": "One abrupt interface between two stoichiometric slabs in vacuum, at 0 K, with the film strained to the substrate. Indices are on the axes of each space group's standard setting. Each crystal was relaxed beforehand in r²SCAN+rVV10 in VASP. The learned potential PET-MAD ranked its faces and endings, and with D3 chose the arrangement, and but for magnetic metals and some other magnets set the film's thinning and inner displacements and each slab's far face, which DFT holds as they are. r²SCAN+rVV10 in our DFT code (PAW, 480 eV, dipole correction) relaxed up to 6 Å on each side of the interface, and the same atoms of each slab alone, for up to three pairs of endings. The values are those of the pair with the highest work of separation less the cost of its two cuts, which is the potential's less what the bare slabs gain in DFT.", "check_against_measurements": {"summary": "The works were compared with published values for 30 pairs. The 6 pairs of solid elements, whose values rest on estimated surface energies, were 0.27 J/m² off (root mean square), but the 24 of a metal on a carbide, nitride or boride, mostly measured as liquid drops and then raised by 28% (the median by which the solid metals' calculated surface energies exceed their liquids' measured surface tensions), were 1.3 J/m² too high on average, and their differences hardly beat predicting none (1.15 against 1.26 J/m²). The work functions of 41 faces, nearly all of elements, were 0.31 eV off, and 0.11 eV too low on average. Works between other compounds, and the distance, are unchecked. About a fifth of the library was added after this comparison: most of its magnets, ordered alloys and semimetals, every crystal of over 24 atoms, and those with Pr, Nd or a noble gas.", "properties": {"work of separation": {"bar": "missed, with an error in a change of 1.18 J/m², against a bar of 0.45 and 1.44 for predicting no change", "least_change_taken_as_resolved": "1.45 J/m²"}, "contact potential": {"bar": "missed, with an error in a change of 0.41 eV, against a bar of 0.30 and 0.82 for predicting no change", "least_change_taken_as_resolved": "0.45 eV"}}}, "warnings": ["The 4f electrons of Nd are held in the core, as for a trivalent atom, by pslibrary's PAW files with an added f projector that was set by agreement with VASP.", "Nothing tests how far the two crystals would react in time, or whether this interface could be grown. Other faces, endings or oxygen contents can give very different values."], "caution": "Some of these results are doubtful; see the notes after them.", "substrate": {"formula": "YPt3", "space_group": "Pm-3m", "lattice_lengths_A": [4.088, 4.088, 4.088], "face": "(100)", "cells_in_the_ending": 1, "outer_planes_before_relaxing": "Pt₂, YPt at 2.0 Å", "on_the_relaxed_bare_face": "each element's outermost atom lies at a depth of 0.0 Å for Pt and 1.9 Å for Y", "bare_work_function_eV": 5.36}, "film": {"formula": "NdZn", "space_group": "Pm-3m", "lattice_lengths_A": [3.652, 3.652, 3.652], "face": "(100)", "cells_in_the_ending": 1, "outer_planes_before_relaxing": "Zn, Nd at 1.8 Å", "on_the_relaxed_bare_face": "each element's outermost atom lies at a depth of 0.0 Å for Zn and 1.8 Å for Nd", "note": "The lattice lengths are the unstrained crystal's, and the bare levels the strained film's.", "bare_work_function_eV": 4.19}, "fit": "5 cells of NdZn(100) on 4 of YPt₃(100), with [02-1] along [010], in 66.9 Å² and 88 atoms; the film is strained by +0.1% and +0.1% in the plane and −0.2% along its normal", "values": {"work_of_separation_J_per_m2": 4.4, "shortest_distance_across_A": 2.38, "contact_potential_eV": -1.18}, "standard_errors": {"work_of_separation_J_per_m2": 0.16, "contact_potential_eV": 0.58, "shortest_distance_across_A": 0.14}, "definitions": {"work_of_separation_J_per_m2": "The energy to part the interface into two relaxed slabs, with the film still strained.", "shortest_distance_across_A": "The shortest distance between an atom of the substrate and one of the film.", "contact_potential_eV": "The film's work function less the substrate's, on the bare faces that join.", "standard_errors": "Rough allowances for tied endings, a field in a slab, charge in r²SCAN's bands or a semimetal's gap on the k-mesh. They aren't statistical, and leave out the method's own error."}, "search": ["the learned potential PET-MAD, with D3's dispersion, relaxed 32 placings of 4 pairs of endings, and has a work of separation of 4.36 J/m² for this one", "YPt₃ ends, before relaxing and in one cell of its face, in Pt₂, YPt at 2.0 Å", "NdZn ends, before relaxing and in one cell of its face, in Zn, Nd at 1.8 Å", "the potential has no spin, and was given La in place of Nd"], "other_endings": ["in the same DFT with NdZn ending in Nd, Zn at 1.8 Å, which ranks 0.25 J/m² behind: contact potential −2.33 eV and work of separation 4.09 J/m², with a bare work function of 3.03 eV for NdZn and Nd–Pt nearest across (its joined cell's furthest atom, of Nd, moved 0.47 Å)", "another pair of endings ties with the first, in this ranking or in the potential's alone, so its values could have come first"], "bonding": "shortest distance across 2.38 Å (Zn–Pt, the film's atom first); contacts within 1.17 times their covalent radii and 0.7 Å of both atoms' shortest: Zn–Pt 29.9 per nm² at 2.38–2.99 Å, Nd–Pt 10.5 per nm² at 2.84–3.07 Å", "structure": {"cell_A": [[8.176, 0.0, 0.0], [0.0, 8.176, 0.0], [0.0, 0.0, 38.4]], "symbols": "Y Pt Pt Pt Y Pt Pt Pt Y Pt Pt Pt Y Pt Pt Pt Y Pt Pt Pt Y Pt Pt Pt Y Pt Pt Pt Y Pt Pt Pt Y Pt Pt Pt Y Pt Pt Pt Y Pt Pt Pt Y Pt Pt Pt Nd Zn Nd Zn Nd Zn Nd Zn Nd Zn Nd Zn Nd Zn Nd Zn Nd Zn Nd Zn Nd Zn Nd Zn Nd Zn Nd Zn Nd Zn Nd Zn Nd Zn Nd Zn Nd Zn Nd Zn", "substrate_atoms": 48, "positions_from_the_learned_potential_A": [[8.18, 0.0, 6.83], [2.04, 2.05, 7.14], [0.0, 2.05, 9.03], [2.04, 0.0, 9.02], [8.18, 0.0, 11.09], [2.04, 2.05, 11.11], [0.0, 2.05, 13.13], [2.05, 0.0, 13.14], [8.15, 0.01, 15.14], [2.05, 2.04, 15.18], [7.99, 2.0, 17.27], [2.11, 8.1, 17.15], [8.18, 4.09, 6.83], [2.04, 6.13, 7.14], [0.0, 6.13, 9.03], [2.04, 4.09, 9.02], [8.18, 4.09, 11.09], [2.04, 6.13, 11.11], [8.17, 6.13, 13.13], [2.04, 4.08, 13.14], [8.17, 4.09, 15.18], [2.04, 6.13, 15.13], [8.12, 6.2, 17.27], [2.1, 4.13, 17.21], [4.09, 0.0, 6.83], [6.13, 2.05, 7.14], [4.09, 2.05, 9.03], [6.13, 0.0, 9.02], [4.09, 0.0, 11.09], [6.13, 2.05, 11.11], [4.09, 2.05, 13.13], [6.13, 0.0, 13.12], [4.13, 0.01, 15.16], [6.12, 2.07, 15.17], [4.18, 2.04, 17.39], [6.08, 0.08, 17.32], [4.09, 4.09, 6.83], [6.13, 6.13, 7.14], [4.09, 6.13, 9.03], [6.13, 4.09, 9.02], [4.09, 4.09, 11.09], [6.13, 6.13, 11.11], [4.09, 6.13, 13.13], [6.13, 4.09, 13.13], [4.09, 4.09, 15.17], [6.13, 6.12, 15.18], [4.07, 6.16, 17.34], [6.04, 4.11, 17.34], [3.07, 7.86, 31.57], [2.26, 5.41, 29.83], [3.07, 7.86, 27.85], [2.26, 5.41, 25.98], [3.07, 7.87, 24.16], [2.79, 5.95, 21.89], [3.68, 8.13, 19.75], [1.91, 5.97, 18.88], [4.71, 4.59, 31.57], [3.89, 2.14, 29.83], [4.71, 4.59, 27.85], [3.89, 2.14, 25.98], [4.71, 4.6, 24.16], [4.15, 2.08, 22.19], [4.26, 4.15, 19.64], [1.94, 2.06, 18.52], [7.98, 6.22, 31.57], [7.17, 3.77, 29.83], [7.98, 6.23, 27.85], [7.16, 3.78, 25.98], [7.98, 6.23, 24.16], [6.74, 3.6, 22.25], [8.02, 6.01, 21.12], [8.12, 4.1, 18.71], [1.44, 2.95, 31.57], [0.62, 0.5, 29.83], [1.44, 2.96, 27.85], [0.62, 0.51, 25.98], [1.44, 2.96, 24.16], [0.77, 0.49, 22.07], [1.47, 3.28, 21.18], [0.41, 8.14, 18.97], [6.34, 1.32, 31.57], [5.53, 7.04, 29.83], [6.34, 1.32, 27.85], [5.53, 7.05, 25.98], [6.35, 1.33, 24.16], [5.32, 6.98, 22.07], [6.46, 1.67, 19.92], [6.15, 6.35, 18.87]], "relaxed_positions_A": [[8.18, 0.0, 6.83], [2.04, 2.05, 7.14], [0.0, 2.05, 9.03], [2.04, 0.0, 9.02], [8.18, 0.0, 11.09], [2.04, 2.05, 11.11], [-0.09, 2.03, 13.12], [2.04, -0.06, 13.12], [8.2, 0.03, 15.25], [2.04, 2.06, 14.78], [7.77, 2.13, 17.63], [2.1, 7.61, 17.34], [8.18, 4.09, 6.83], [2.04, 6.13, 7.14], [0.0, 6.13, 9.03], [2.04, 4.09, 9.02], [8.18, 4.09, 11.09], [2.04, 6.13, 11.11], [8.15, 6.14, 13.17], [2.04, 4.15, 13.09], [8.2, 4.05, 15.2], [2.05, 6.09, 15.12], [8.11, 6.06, 17.3], [2.16, 4.21, 17.31], [4.09, 0.0, 6.83], [6.13, 2.05, 7.14], [4.09, 2.05, 9.03], [6.13, 0.0, 9.02], [4.09, 0.0, 11.09], [6.13, 2.05, 11.11], [4.18, 2.04, 13.12], [6.14, -0.01, 13.2], [4.07, 0.04, 15.24], [6.14, 2.05, 15.26], [4.4, 2.11, 17.73], [6.07, 0.05, 17.3], [4.09, 4.09, 6.83], [6.13, 6.13, 7.14], [4.09, 6.13, 9.03], [6.13, 4.09, 9.02], [4.09, 4.09, 11.09], [6.13, 6.13, 11.11], [4.12, 6.14, 13.17], [6.14, 4.1, 13.17], [4.07, 4.05, 15.19], [6.14, 6.15, 15.22], [4.22, 6.1, 17.37], [6.08, 4.18, 17.22], [3.19, 7.85, 31.39], [2.37, 5.41, 29.66], [3.19, 7.86, 27.68], [2.37, 5.41, 25.8], [3.19, 7.86, 23.98], [2.7, 5.52, 21.93], [3.69, 8.01, 19.66], [1.86, 5.73, 19.16], [4.82, 4.58, 31.39], [4.01, 2.14, 29.66], [4.82, 4.59, 27.68], [4.01, 2.14, 25.8], [4.82, 4.59, 23.98], [3.98, 2.12, 22.18], [4.46, 4.28, 19.7], [2.01, 1.81, 17.21], [8.09, 6.22, 31.39], [7.28, 3.77, 29.66], [8.09, 6.22, 27.68], [7.28, 3.78, 25.8], [8.1, 6.23, 23.98], [7.25, 3.65, 22.12], [8.1, 6.29, 21.11], [7.7, 4.23, 19.1], [1.55, 2.95, 31.39], [0.74, 0.5, 29.66], [1.55, 2.95, 27.68], [0.74, 0.5, 25.8], [1.55, 2.96, 23.98], [0.8, 0.67, 22.21], [1.62, 2.6, 20.15], [0.3, 8.18, 18.87], [6.46, 1.31, 31.39], [5.64, 7.04, 29.66], [6.46, 1.32, 27.68], [5.64, 7.05, 25.8], [6.46, 1.32, 23.98], [5.33, 6.89, 21.99], [6.41, 1.52, 20.21], [6.23, 6.47, 18.98]], "largest_force_eV_per_A": 0.022}, "notes_on_the_results": {"warnings": ["The joined cell has rearranged, moving an atom of Zn in NdZn by 2.4 Å, and another search could end elsewhere.", "The crystals have begun to react or mix, and the values include that. These atoms have lost at least half of their shortest bonds to their own crystal, and are bonded to the other: 1 Zn of NdZn (from Nd to Pt).", "In the joined cell, through much of the slab of NdZn, some distances between neighbours have changed by about 0.6 Å beyond any strain, so it may no longer have the structure that is named."]}, "run_times": ["structure search with the learned potential PET-MAD and D3 (88 atoms): 176 s on 16 vCPUs (AMD EPYC).", "r²SCAN+rVV10 relaxation of a slab in our DFT code (88 atoms): 1,085 s on 16 vCPUs (AMD EPYC).", "r²SCAN+rVV10 single point of a slab in our DFT code, 2 runs (40 to 88 atoms): 106 to 978 s each on 16 vCPUs (AMD EPYC).", "r²SCAN+rVV10 relaxation of a slab in our DFT code, 4 runs (40 to 88 atoms): 39 to 268 s each on 16 vCPUs (AMD EPYC).", "r²SCAN+rVV10 single point of a slab in our DFT code, 3 runs (40 to 88 atoms): 35 to 135 s each on 16 vCPUs (AMD EPYC)."]}